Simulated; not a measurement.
{"formula": "La3Au2Zn", "space_group": "P4/mmm", "property": "orbital make-up of the electronic states", "method": {"name": "r²SCAN, with Löwdin's projections of the states", "program": "our DFT code", "known_error": "In our tests on 61 crystals, our DFT code and VASP agreed within 0.05 eV on a centre and 1 point on a share nine times in ten, but another choice of orbitals often changes a share by 10 to 60% of itself, and typically moves a centre by 0.1 eV, or by 0.3 for an early metal's d and 0.7 for a metal's p."}, "notes": ["Our DFT code projects the states on free atoms' orbitals, made orthogonal by Löwdin's method, and our own script averages over energy, so counts and shares are approximate.", "A shell's centre is the mean energy of the middle 80% of its filled states, over all its element's atoms, and its marks are the means around their 10% and 90% points. Its count includes its share of the bonds, so a formally empty shell has one too.", "In our tests against measurement (in arXiv:1505.05245 and arXiv:2007.11150), r²SCAN put the d states of Zn and Cd 1.6 to 3.2 eV too high.", "Energies are from the Fermi level, and states are counted down to −12 eV, or −17 for La 5d and Zn 3d. A shell may have gaps between its marks, so its centre is a mean and needn't be a level. Weight in a distant band can pull a mark far out, and the centre too.", "Densities of states are of both spins, and are converged to about 5%, except beside narrow peaks and in dips. Those at the Fermi level are averaged over about 0.1 eV, so beside a steep edge they take in its tail.", "The rest of the states lies in shells that aren't named, such as most elements' outer s, or in no orbital, as between the atoms. Most metals' empty p shells aren't projected on, so their neighbours' counts and shares take in part of that weight.", "The d shell of La is wide enough to take in part of the neighbours' states, so its weight in the filled states and at the Fermi level can be too high.", "The f shell of La is empty in the free atom, so its count is mixed in from other states, and its weight in the filled states and at the Fermi level depends much on the projection.", "These states are calculated without spin–orbit coupling, which would split Au 5d."], "values": {"filled_shells": {"La 5d": {"electrons_per_atom": 2.3, "centre_eV": -2.06, "lower_mark_eV": -5.1, "upper_mark_eV": -0.2}, "La 4f": {"electrons_per_atom": 0.2, "centre_eV": -1.66, "lower_mark_eV": -4.9, "upper_mark_eV": -0.2}, "Au 5d": {"electrons_per_atom": 9.6, "centre_eV": -4.83, "lower_mark_eV": -5.3, "upper_mark_eV": -4.1}, "Zn 3d": {"electrons_per_atom": 9.9, "centre_eV": -7.14, "lower_mark_eV": -7.2, "upper_mark_eV": -7.1}}, "states_at_the_fermi_level_per_eV_per_atom": 0.75, "mean_states_per_eV_per_atom_in_ranges_from_the_fermi_level": {"−1.5 to 0 eV": 0.69, "−0.3 to 0 eV": 0.77, "0 to 0.3 eV": 0.83, "0 to 1.5 eV": 1.25}, "shares_at_the_fermi_level_percent": {"La 5d": 69, "La 4f": 8, "Au 5d": 3, "the rest": 19}, "states_at_the_fermi_level_per_eV_per_atom_of_its_element": {"La 5d": 1.04, "La 4f": 0.12, "Au 5d": 0.077, "Zn 3d": 0.022}}, "structure": {"cell": {"a": 3.775, "c": 11.223}, "sites": [["La", "1a", 0, 0, 0], ["La", "2g", 0, 0, 0.3357], ["Au", "2h", 0.5, 0.5, 0.1706], ["Zn", "1d", 0.5, 0.5, 0.5]], "relaxed_in": "r²SCAN", "starting_structure": "a calculated one from the Alexandria database"}, "ground_state": {"method": "r²SCAN", "program": "our DFT code", "energy_above_hull_meV_per_atom": 38, "magnetic_order": "none"}, "notes_on_the_results": {"notes": ["Within 1.5 eV of the Fermi level the density of states, per eV and atom and averaged over about 0.1 eV, is highest (2.49) at the upper end of that range. Within 1.5 eV of the Fermi level it is lowest (0.31) at the lower end of that range."]}, "run_times": {"this_property": ["Our DFT code, r²SCAN single point with density of states (6 atoms, 400 k-points, 1,734-point k-mesh for the density of states): 41 s on 4 vCPUs (AMD EPYC)."]}}